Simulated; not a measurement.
{"formula": "RbBeInF4", "space_group": "P2_1/m", "property": "effective masses", "method": {"name": "r²SCAN without spin–orbit coupling or phonons, as the bare bands' conductivity masses, averaged over each edge's carriers at 300 K", "program": "The DFT code and BoltzTraP2 26.3.1", "known_error": "In our tests against HSE06 with spin–orbit coupling, r²SCAN's mean masses were 8% off for the electrons of 12 semiconductors and 13% off for the holes of nine, which were mostly too light."}, "notes": ["A carrier's mass is the harmonic mean over directions.", "The distance to the next band is the least at one k-point, among the states within 0.1 eV of the edge.", "Values are capped at 50 mₑ. A heavier mass is only rough, and the interpolation's noise can make it far too light.", "Coordinates of k are in the reciprocal axes of the conventional cell.", "The remaining notes are on the crystal's structure and ground state.", "The gap of a halide in r²SCAN is typically 25 to 35% too narrow, by our tests."], "values": {"electron_mass_mₑ": 0.95, "electron_masses_by_direction_mₑ": {"along b": 0.53, "along a": 0.88, "normal to the ab plane": 8.4}, "electron_density_of_states_mass_mₑ": 2.3, "effective_density_of_conduction_states_at_300_K_per_cm3": 8.6e+19, "conduction_bottom_at": "near k = (0.5, 0.29, −0.5)", "distance_to_the_next_conduction_band_eV": 0.63, "hole_mass_mₑ": 1.3, "hole_masses_by_direction_mₑ": {"along b": 0.72, "along a": 1.1, "normal to the ab plane": "over 50"}, "hole_density_of_states_mass_mₑ": 3.0, "effective_density_of_valence_states_at_300_K_per_cm3": 1.3e+20, "valence_top_at": "zone-boundary point k = (0, 0, 0.5)", "distance_to_the_next_valence_band_eV": 1.89}, "structure": {"cell": {"a": 6.757, "b": 5.603, "c": 7.471, "beta": 114.72}, "sites": [["Rb", "2e", 0.2279, 0.25, 0.0223], ["Be", "2e", 0.504, 0.25, 0.7199], ["In", "2e", 0.7955, 0.25, 0.4801], ["F", "2e", 0.4593, 0.25, 0.4978], ["F", "2e", 0.7521, 0.25, 0.8513], ["F", "4f", 0.399, 0.0238, 0.7672]], "relaxed_in": "r²SCAN", "starting_structure": "a calculated one from the Alexandria database"}, "ground_state": {"method": "r²SCAN", "program": "dft", "energy_above_hull_meV_per_atom": 35, "magnetic_order": "none"}, "notes_on_the_results": {"notes": ["Holes, whose edge lies at the zone-boundary point k = (0, 0, 0.5): 0.72 mₑ along b, 1.10 along a and 810 normal to the ab plane, with a harmonic mean of 1.30. Their density-of-states mass, with all bands and valleys, is 3.01 mₑ. At the edge's own wavevector, the next band lies 2.07 eV lower. Among the states within 0.1 eV of the edge, that vertical distance falls to about 1.89 eV."]}, "run_times": {"this_property": ["r²SCAN single point with band energies, 6 runs (14 atoms, 36 k-points): from 5 s (bands at 289 k-points) to 21 s (bands at 320 k-points) on 16 vCPUs, summing to 81 s.", "r²SCAN single point with band energies (14 atoms, 36 k-points, bands at 1 k-point): 11 s on 4 vCPUs (Intel Xeon).", "BoltzTraP2, band interpolation and Boltzmann transport (14 atoms, 3 bands, 706 irreducible k-points): 25 s on 4 vCPUs (AMD EPYC).", "Together these used 24 vCPU-minutes."]}}